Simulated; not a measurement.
{"formula": "CsSmGeSe4", "space_group": "P2_12_12_1", "property": "the gap in a hybrid made for molecules, with unscreened exchange at long range", "method": {"name": "a long-range corrected hybrid, starting from the crystal as relaxed in r²SCAN+rVV10", "program": "dft", "settings": {"hybrid": "CAM-B3LYP"}, "run_in": "CAM-B3LYP", "as_run": ["The DFT code calculated the crystal as relaxed in r²SCAN+rVV10, with no atom moved, in CAM-B3LYP, which has 19% exact exchange at short range and 65% at long range, with parameters fitted to molecules."], "in_general": "CAM-B3LYP (Yanai et al., 2004) and LC-ωPBE (Vydrov and Scuseria, 2006) lack a crystal's screening. Spin–orbit coupling and zero-point motion are left out. Allowing for those, in our tests CAM-B3LYP's gaps were 1 to 3 eV too wide in semiconductors and main-group oxides, and LC-ωPBE's 4 to 5, reaching 5 and 7 with partly filled d shells. CAM-B3LYP was within about 1 eV in alkali halides and alkaline-earth fluorides. The DFT code gives the levels and the moments. Our own scripts find the band edges, taking levels between the k-mesh's points from a like hybrid of shorter range.", "caveats": ["The 4f electrons of Sm are held in the core, so these bands lack their levels, some of which may really lie inside a gap.", "Our PAW files hold the 4f electrons of Sm in the core, as those of a trivalent ion, so its 4f moments and levels are left out unless a method treats that shell by name."]}, "notes": ["The DFT code calculated the crystal as relaxed in r²SCAN+rVV10, with no atom moved, in CAM-B3LYP, which has 19% exact exchange at short range and 65% at long range, with parameters fitted to molecules.", "The 4f electrons of Sm are held in the core, so these bands lack their levels, some of which may really lie inside a gap."], "values": {"band_gap_by_CAM-B3LYP_in_eV": 5.23}, "structure": {"cell": {"a": 6.713, "b": 7.075, "c": 18.255}, "sites": [["Cs", "4a", -0.0012, 0.0085, 0.0304], ["Sm", "4a", 0.2066, 0.5165, 0.7265], ["Ge", "4a", 0.2113, 0.0186, 0.336], ["Se", "4a", 0.0541, 0.7385, 0.8568], ["Se", "4a", 0.0636, 0.5154, 0.0867], ["Se", "4a", 0.0953, 0.2574, 0.8498], ["Se", "4a", 0.1037, 0.0812, 0.2161]], "relaxed_in": "r²SCAN+rVV10", "starting_structure": "a measured one from the Crystallography Open Database"}, "notes_on_the_results": {"notes": ["Band gap (CAM-B3LYP): 5.23 eV, indirect, from Γ to the zone-boundary point k = (0.5, 0, 0). The least direct gap is 5.28 eV, at Γ. r²SCAN+rVV10's own gap is 2.05 eV, and its least direct gap is 2.10 eV. Here k is in the reciprocal axes of the conventional cell."]}, "run_times": {"this_calculation": ["CAM-B3LYP single point (28 atoms, 12 k-points): 5.2 min on 32 vCPUs (AMD EPYC).", "The DFT code, double-range-separated hybrid single point with band energies (28 atoms, 12 k-points, bands at 7 k-points): 6.4 min on 32 vCPUs (AMD EPYC).", "Together these used 6.2 vCPU-hours."]}}